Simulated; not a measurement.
{"formula": "PdAuF5", "space_group": "P-1", "property": "lattice thermal conductivity", "of": {"temperature_K": 600}, "method": {"name": "the phonons' Boltzmann equation with three-phonon, four-phonon and isotope scattering but none by spins, and wave-like tunnelling between branches, on forces from r²SCAN", "program": "The DFT code, phono3py 4.13 and FourPhonon 1.3, with our own scripts for the force constants", "known_error": "In our tests near 300 K, some in PBEsol, crystals that were too anharmonic for this method or had imaginary modes came out at 0.3 to 4 times the measured value."}, "notes": ["The crystal is taken as perfectly ordered, and any mixing of its elements on one kind of site, as in a solid solution, would usually lower the conductivity, and greatly if their masses differ widely.", "The forces are those of the antiferromagnetic state that was calculated, at 0 K. Heat that the spins carry is left out, and so is their scattering of phonons. That scattering would lower the lattice's part, above all where the spins are disordered. In our test at 300 K, MnF₂, MnO and MnTe, and NiO and Fe₂O₃ with a U, came out at 0.7 to 1.4 times their measured conductivities, but Cr₂O₃ at 3.4 times.", "An element's sites are numbered in the order in which the structure lists them.", "Wavevectors q are in the reciprocal axes of the conventional cell.", "The values leave out spin–orbit coupling.", "The remaining notes are on the crystal's structure and ground state.", "r²SCAN can choose the wrong magnetic order, or give one to a crystal that really has none."], "caution": "Some of these results are doubtful; see the notes after them.", "structure": {"cell": {"a": 4.147, "b": 5.016, "c": 5.571, "alpha": 91.38, "beta": 101.3, "gamma": 110.84}, "sites": [["Pd", "1a", 0, 0, 0], ["Au", "1g", 0, 0.5, 0.5], ["F", "1d", 0.5, 0, 0], ["F", "2i", 0.1455, 0.3907, 0.8242], ["F", "2i", 0.2005, 0.249, 0.3603]], "relaxed_in": "r²SCAN", "starting_structure": "a calculated one, made by putting other elements into a structure from the Materials Project or the Crystallography Open Database and relaxing it with the learned potential PET-OMat"}, "values": {"conductivity_W_per_m_K": null}, "ground_state": {"method": "r²SCAN", "program": "dft", "energy_above_hull_meV_per_atom": 10, "magnetic_order": "antiferromagnetic"}, "notes_on_the_results": {"notes": ["The conductivity isn't settled, since at 600 K the calculated widths of its phonons are on average 17.4% of their frequencies, counting none as over 100%, and we trust this perturbation theory only up to 8%. Without four-phonon scattering, whose calculated rates are unsure once they are so high, the mean width would be 9.9%. The fitted force constants give no imaginary phonon.", "The solution itself came to 1.26 W/(m K), as a mean over directions. That and the figures below may be far off, and count as no values. In our tests, crystals that were too anharmonic mostly came out at 0.4 to 0.9 times their measured conductivities, but CuI at 4 times. The force constants were fitted to the forces in 100 randomly displaced supercells, with Born charges found by perturbation theory with PBEsol+U, on the crystal as relaxed in that, with a U of 3.5 eV on Pd.", "By direction, the solution came to 1.17 W/(m K) along a, 1.41 along b and 1.57 along c, and its principal values are 0.64, 1.52 and 1.62. The lowest lies 24° from the normal to b and c.", "The heat capacity is 2.63 MJ/(m³ K). In displacements as large as classical thermal motion's, the cubic forces are 29% of the harmonic ones. The strongest bonds set that figure, which says little of a loosely held atom. Over all the modes, most of which carry little heat, the phonons' widths are on average 17.4% of their frequencies, and would be 9.9% without four-phonon scattering. Four-phonon collisions make 34% of the scattering of those that carry the heat.", "Half of the heat is carried by phonons below 45 cm⁻¹, and nine tenths below 207, in a spectrum that reaches 605 and whose widest gap runs from 336 to 433. Half is carried by free paths of over 3.7 nm, in modes that hold 2.2% of the heat capacity. Half is carried by phonons that are faster than 2.1 km/s, and half by those that live longer than 1.7 ps. These medians follow whichever modes still carry the heat, so more scattering can raise them. Those figures are of the mean over directions. In the worst one, half of the heat is carried by modes that hold 1.1% of the heat capacity, and the carriers' velocities have a median component that way of 1.2 km/s, and their lifetimes a median of 1.8 ps. In the best, those are 1.1%, 1.8 km/s and 1.9 ps.", "By frequency, in steps of 50 cm⁻¹ from zero, the shares of the heat are 56, 24, 6, 4, 3 and 4%, with 3% above 300. By branch, counted from the lowest at each wavevector, the first 6 carry 22, 30, 21, 5, 2 and 3%, and the other 15 together 18%.", "These are the 8 modes with the largest shares of the heat on this mesh of 1,573 wavevectors, each with its number of equivalent wavevectors, its frequency, speed and lifetime, and their joint share: branch 3 at q = (0, 0, 1/11), ×2, 18 cm⁻¹, 3.7 km/s, 15 ps, 2.0%; branch 2 at q = (0, 0, 1/11), ×2, 14 cm⁻¹, 2.9 km/s, 19 ps, 1.6%; branch 3 at q = (0, 1/11, 0), ×2, 16 cm⁻¹, 2.9 km/s, 15 ps, 1.5%; branch 2 at q = (0, 1/11, 0), ×2, 14 cm⁻¹, 2.7 km/s, 11 ps, 0.9%; branch 2 at q = (1/13, −1/11, 0), ×2, 17 cm⁻¹, 2.5 km/s, 12 ps, 0.9%; branch 2 at q = (0, 1/11, −2/11), ×2, 24 cm⁻¹, 3.3 km/s, 9.2 ps, 0.8%; branch 2 at q = (1/13, 0, 0), ×2, 9 cm⁻¹, 1.4 km/s, 31 ps, 0.7%; branch 2 at q = (0, 1/11, −1/11), ×2, 10 cm⁻¹, 1.5 km/s, 31 ps, 0.7%. The modes nearest Γ also stand for the longer waves that the mesh misses, so their shares, and those of the lowest frequencies, depend on the mesh. The four-phonon rates are sampled at random, so the lifetime and share of a mode that is scattered mostly that way can be far off.", "It would be 46% higher without four-phonon scattering, the same with one isotope of each element, and 2% lower by relaxation times, which treat every collision as resisting the flow. Tunnelling between modes gives 34% of it, or 0.43 W/(m K), which is left out of the shares of the heat above. Our own correction for the longest sound waves, which phono3py's mesh samples poorly, gives 5% of the conductivity. In grains of 100 nm, whose walls scatter every phonon, it is 1.19 W/(m K), or 94% as much. That includes 0.43 W/(m K) of tunnelling, which was calculated again with the walls' scattering added to the modes' widths. Of the heat in those grains, tunnelling aside, half is carried below 48 cm⁻¹ and nine tenths below 222, and the lowest three branches carry 71%. With tunnelling, the conductivity within such a grain is 1.13 W/(m K) along a, 1.33 along b and 1.48 along c. Tunnelling isn't calculated again for the mean values without four-phonon scattering and with one isotope of each element, but is held at 0.43 W/(m K).", "By the fitted force constants, the lowest optical mode at Γ is 90 cm⁻¹, moving the atoms mostly along a, with 55% of its kinetic energy on Pd, 32% on Au and 13% on F (10% on F1); and the lowest mode of the waves that double the cell, at q = (1/2, 1/2, 1/2), is 21 cm⁻¹, with 100% of its kinetic energy on F (39% on F1 and 33% on F2). Under 40 cm⁻¹ the fit can be off by tens of cm⁻¹, and can hide a weak instability. A mode can be low because its atoms are heavy, so these shares needn't show which atom is held most loosely.", "At 600 K its phonons are strongly damped. Heat then also shifts their frequencies, which is left out, and can change the value by a third or more.", "Its harmonic spectrum, by frozen waves, leaves it unsettled whether any mode is imaginary. The lowest came out at 16i cm⁻¹ at q = (1/2, 1/2, 1/2).", "The remaining notes are on the crystal's structure and ground state.", "Without a U, the gap in r²SCAN of a compound with moments on an open d shell can be several times too narrow."]}, "run_times": {"this_property": ["Drawing of randomly displaced supercells: 2 s on 4 vCPUs (Intel Xeon).", "r²SCAN single point, 104 runs (spin-polarised): from 15 s (56 atoms, 2×2×2 k-mesh) to 68 s (70 atoms, 18 k-points) on 16 vCPUs (AMD EPYC), summing to 47 min.", "PBEsol+U single point (14 atoms, 48 k-points, spin-polarised): 12 s on 4 vCPUs (AMD EPYC).", "PBEsol+U single point (14 atoms, 192 k-points, spin-polarised): 12 s on 16 vCPUs (AMD EPYC).", "PBEsol+U relaxation (14 atoms, 96 k-points, spin-polarised, 7 steps): 20 s on 16 vCPUs (AMD EPYC).", "PBEsol+U single point with band energies, 2 runs (14 atoms, 192 k-points, spin-polarised): 11 s (bands at 59 k-points) and 22 s (bands at 189 k-points) on 16 vCPUs (AMD EPYC).", "PBEsol+U DFPT permittivity and Born charges with their ground state (14 atoms, 120 k-points, further k-points of its own for the field's response, spin-polarised): 81 s on 16 vCPUs (AMD EPYC).", "phono3py and FourPhonon, phonon Boltzmann transport with three-phonon scattering and randomly sampled four-phonon processes, after a fit of force constants to given forces (7 atoms, 1,573 three-phonon q-points): 7.0 min on 16 vCPUs (Intel Xeon).", "Together these used 15 vCPU-hours."]}}